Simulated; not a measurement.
{"material": "Fd-3m LaRh₂(111) on Im-3m Nb(111)", "family": "joints between two conductors", "design": {"substrate": "Nb", "film": "LaRh2", "fit": 1}, "method": "One abrupt interface between two stoichiometric slabs in vacuum, at 0 K, with the film strained to the substrate. Indices are on the axes of each space group's standard setting. Each crystal was relaxed beforehand in r²SCAN+rVV10 in VASP. The learned potential PET-MAD ranked its faces and endings, and with D3 chose the arrangement, and but for magnetic metals and some other magnets set the film's thinning and inner displacements and each slab's far face, which DFT holds as they are. r²SCAN+rVV10 in our DFT code (PAW, 480 eV, dipole correction) relaxed up to 6 Å on each side of the interface, and the same atoms of each slab alone, for up to three pairs of endings. The values are those of the pair with the highest work of separation less the cost of its two cuts, which is the potential's less what the bare slabs gain in DFT.", "check_against_measurements": {"summary": "The works were compared with published values for 30 pairs. The 6 pairs of solid elements, whose values rest on estimated surface energies, were 0.27 J/m² off (root mean square), but the 24 of a metal on a carbide, nitride or boride, mostly measured as liquid drops and then raised by 28% (the median by which the solid metals' calculated surface energies exceed their liquids' measured surface tensions), were 1.3 J/m² too high on average, and their differences hardly beat predicting none (1.15 against 1.26 J/m²). The work functions of 41 faces, nearly all of elements, were 0.31 eV off, and 0.11 eV too low on average. Works between other compounds, and the distance, are unchecked. About a fifth of the library was added after this comparison: most of its magnets, ordered alloys and semimetals, every crystal of over 24 atoms, and those with Pr, Nd or a noble gas.", "properties": {"work of separation": {"bar": "missed, with an error in a change of 1.18 J/m², against a bar of 0.45 and 1.44 for predicting no change", "least_change_taken_as_resolved": "1.45 J/m²"}, "contact potential": {"bar": "missed, with an error in a change of 0.41 eV, against a bar of 0.30 and 0.82 for predicting no change", "least_change_taken_as_resolved": "0.45 eV"}}}, "warnings": ["Nothing tests how far the two crystals would react in time, or whether this interface could be grown. Other faces, endings or oxygen contents can give very different values."], "caution": "Some of these results are doubtful; see the notes after them.", "substrate": {"formula": "Nb", "space_group": "Im-3m", "lattice_lengths_A": [3.294, 3.294, 3.294], "face": "(111)", "cells_in_the_ending": 1, "outer_planes_before_relaxing": "Nb, Nb at 1.0 Å, Nb at 1.9 Å, Nb at 2.9 Å", "bare_work_function_eV": 3.91}, "film": {"formula": "LaRh2", "space_group": "Fd-3m", "lattice_lengths_A": [7.628, 7.628, 7.628], "face": "(111)", "cells_in_the_ending": 1, "outer_planes_before_relaxing": "Rh, La at 0.6 Å, Rh₃ at 2.2 Å", "on_the_relaxed_bare_face": "each element's outermost atom lies at a depth of 0.0 Å for Rh and 0.3 Å for La", "note": "The lattice lengths are the unstrained crystal's, and the bare levels the strained film's.", "bare_work_function_eV": 3.06}, "fit": "3 cells of LaRh₂(111) on 4 of Nb(111), with [11-2] along [10-1], in 75.2 Å² and 106 atoms; the film is strained by −0.3% and −0.3% in the plane and +0.3% along its normal", "values": {"work_of_separation_J_per_m2": 3.65, "shortest_distance_across_A": 2.47, "contact_potential_eV": -0.85}, "standard_errors": {}, "definitions": {"work_of_separation_J_per_m2": "The energy to part the interface into two relaxed slabs, with the film still strained.", "shortest_distance_across_A": "The shortest distance between an atom of the substrate and one of the film.", "contact_potential_eV": "The film's work function less the substrate's, on the bare faces that join."}, "search": ["the learned potential PET-MAD, with D3's dispersion, relaxed 32 placings of 2 pairs of endings, and has a work of separation of 3.88 J/m² for this one", "LaRh₂ ends, before relaxing and in one cell of its face, in Rh, La at 0.6 Å, Rh₃ at 2.2 Å"], "other_endings": ["in the same DFT with LaRh₂ ending in La, Rh₃ at 1.7 Å, which ranks 1.33 J/m² behind: contact potential −1.78 eV and work of separation 2.29 J/m², with a bare work function of 2.13 eV for LaRh₂ and Rh–Nb nearest across (its joined cell's furthest atom, of Nb, moved 2.15 Å; less sure, for a rearranged joined cell)"], "bonding": "shortest distance across 2.47 Å (Rh–Nb, the film's atom first); contacts within 1.17 times their covalent radii and 0.7 Å of both atoms' shortest: Rh–Nb 34.6 per nm² at 2.47–3.28 Å, La–Nb 5.3 per nm² at 2.68–3.47 Å", "structure": {"cell_A": [[9.318, 0.0, 0.0], [-4.659, 8.069, 0.0], [0.0, 0.0, 38.4]], "symbols": "Nb Nb Nb Nb Nb Nb Nb Nb Nb Nb Nb Nb Nb Nb Nb Nb Nb Nb Nb Nb Nb Nb Nb Nb Nb Nb Nb Nb Nb Nb Nb Nb Nb Nb Nb Nb Nb Nb Nb Nb Nb Nb Nb Nb Nb Nb Nb Nb Nb Nb Nb Nb La Rh Rh Rh La Rh La Rh Rh Rh La Rh La Rh Rh Rh La Rh La Rh Rh Rh La Rh La Rh Rh Rh La Rh La Rh Rh Rh La Rh La Rh Rh Rh La Rh La Rh Rh Rh La Rh La Rh Rh Rh La Rh", "substrate_atoms": 52, "positions_from_the_learned_potential_A": [[9.31, 0.0, 6.89], [2.33, 1.35, 7.58], [0.0, 2.69, 8.39], [9.31, 0.0, 9.45], [2.33, 1.35, 10.37], [-0.0, 2.69, 11.33], [0.0, 0.0, 12.27], [2.31, 1.32, 13.22], [0.0, 2.65, 14.17], [9.27, 0.0, 15.38], [2.31, 1.38, 16.11], [0.05, 2.68, 17.03], [3.92, 6.68, 18.92], [6.98, 4.04, 6.89], [0.0, 5.38, 7.58], [-2.33, 6.72, 8.39], [6.99, 4.04, 9.45], [-0.0, 5.38, 10.37], [-2.33, 6.72, 11.33], [-2.33, 4.03, 12.27], [-0.01, 5.4, 13.2], [-2.37, 6.76, 14.23], [-2.3, 4.06, 15.12], [-0.03, 5.35, 16.06], [-2.36, 6.84, 17.0], [-2.32, 4.22, 17.83], [4.66, 0.0, 6.89], [6.99, 1.35, 7.58], [4.66, 2.69, 8.39], [4.66, 0.0, 9.45], [6.98, 1.35, 10.37], [4.66, 2.69, 11.33], [4.66, 0.0, 12.27], [7.01, 1.32, 13.24], [4.69, 2.67, 14.11], [-0.03, 8.05, 15.1], [7.05, 1.39, 16.11], [4.78, 2.57, 16.79], [3.22, 1.79, 19.19], [2.33, 4.04, 6.89], [4.66, 5.38, 7.58], [2.33, 6.72, 8.39], [2.33, 4.04, 9.45], [4.66, 5.38, 10.37], [2.33, 6.72, 11.33], [2.33, 4.03, 12.27], [4.67, 5.42, 13.24], [2.35, 6.76, 14.18], [2.34, 4.04, 15.0], [4.68, 5.4, 16.15], [2.07, 6.8, 16.98], [2.53, 4.1, 17.52], [3.39, 6.84, 31.51], [5.71, 2.81, 30.06], [8.07, 1.45, 30.06], [5.71, 0.08, 30.06], [3.39, 6.83, 28.31], [6.49, 1.45, 27.93], [0.28, 1.45, 27.3], [7.27, 0.1, 25.67], [4.94, 6.83, 25.66], [7.27, 2.79, 25.67], [0.27, 1.56, 24.02], [3.4, 6.88, 23.41], [6.5, 1.42, 22.84], [4.31, 5.53, 21.28], [1.97, 6.87, 21.02], [8.94, 0.14, 21.15], [6.8, 1.45, 19.53], [4.72, 4.18, 19.02], [3.39, 1.46, 31.51], [1.05, 5.5, 30.06], [3.41, 4.14, 30.06], [1.05, 2.77, 30.06], [3.39, 1.45, 28.31], [1.83, 4.14, 27.93], [4.94, 4.14, 27.3], [2.62, 2.79, 25.67], [4.94, 1.45, 25.66], [2.61, 5.48, 25.67], [4.97, 4.11, 24.01], [3.43, 1.43, 23.43], [1.97, 4.16, 22.75], [4.34, 0.21, 21.07], [1.87, 1.52, 21.24], [4.28, 2.87, 21.28], [0.78, 4.71, 19.54], [-0.1, 8.06, 17.8], [-1.27, 4.15, 31.51], [1.05, 0.12, 30.06], [-1.24, 6.83, 30.06], [5.71, 5.46, 30.06], [-1.27, 4.14, 28.31], [-2.83, 6.83, 27.93], [0.28, 6.83, 27.3], [-2.04, 5.48, 25.67], [0.28, 4.14, 25.66], [2.61, 0.1, 25.67], [0.35, 6.82, 24.07], [-1.36, 4.07, 23.48], [-2.85, 6.91, 23.11], [-0.42, 2.8, 21.35], [6.65, 4.14, 21.0], [-0.41, 5.63, 21.62], [-2.39, 6.76, 19.99], [0.75, 0.88, 18.63]], "relaxed_positions_A": [[9.31, 0.0, 6.89], [2.33, 1.35, 7.58], [0.0, 2.69, 8.39], [9.31, 0.0, 9.45], [2.33, 1.35, 10.37], [-0.0, 2.69, 11.33], [0.0, 0.0, 12.27], [2.28, 1.32, 13.2], [-0.04, 2.69, 14.12], [9.2, 0.01, 15.36], [2.28, 1.38, 16.11], [-0.07, 2.7, 16.98], [4.0, 6.65, 18.88], [6.98, 4.04, 6.89], [0.0, 5.38, 7.58], [-2.33, 6.72, 8.39], [6.99, 4.04, 9.45], [-0.0, 5.38, 10.37], [-2.33, 6.72, 11.33], [-2.33, 4.03, 12.27], [-0.05, 5.41, 13.2], [-2.41, 6.76, 14.23], [-2.32, 4.09, 15.09], [-0.08, 5.34, 16.13], [-2.48, 6.86, 16.97], [-2.4, 4.23, 17.82], [4.66, 0.0, 6.89], [6.99, 1.35, 7.58], [4.66, 2.69, 8.39], [4.66, 0.0, 9.45], [6.98, 1.35, 10.37], [4.66, 2.69, 11.33], [4.66, 0.0, 12.27], [6.99, 1.33, 13.21], [4.66, 2.68, 14.07], [-0.04, 8.01, 15.1], [6.98, 1.39, 16.09], [4.74, 2.6, 16.78], [3.3, 1.76, 19.19], [2.33, 4.04, 6.89], [4.66, 5.38, 7.58], [2.33, 6.72, 8.39], [2.33, 4.04, 9.45], [4.66, 5.38, 10.37], [2.33, 6.72, 11.33], [2.33, 4.03, 12.27], [4.63, 5.46, 13.23], [2.29, 6.74, 14.16], [2.29, 4.05, 15.0], [4.61, 5.41, 16.14], [2.1, 6.81, 17.05], [2.46, 4.06, 17.51], [3.4, 6.85, 31.55], [5.72, 2.82, 30.09], [8.08, 1.45, 30.09], [5.72, 0.09, 30.1], [3.4, 6.83, 28.34], [6.5, 1.45, 27.96], [0.29, 1.46, 27.34], [7.28, 0.11, 25.7], [4.95, 6.83, 25.69], [7.28, 2.8, 25.7], [0.3, 1.53, 24.07], [3.41, 6.89, 23.42], [6.55, 1.43, 22.89], [4.32, 5.54, 21.28], [2.02, 6.92, 21.04], [9.0, 0.12, 21.13], [6.83, 1.45, 19.55], [4.7, 4.12, 19.09], [3.4, 1.47, 31.55], [1.06, 5.51, 30.09], [3.42, 4.14, 30.09], [1.06, 2.78, 30.1], [3.4, 1.45, 28.34], [1.84, 4.14, 27.96], [4.95, 4.14, 27.34], [2.62, 2.8, 25.7], [4.95, 1.45, 25.69], [2.62, 5.49, 25.7], [4.98, 4.13, 24.07], [3.42, 1.44, 23.47], [1.98, 4.17, 22.84], [4.38, 0.21, 21.18], [1.93, 1.52, 21.24], [4.32, 2.86, 21.33], [0.85, 4.63, 19.58], [-0.14, 8.07, 17.74], [-1.26, 4.16, 31.55], [1.06, 0.13, 30.09], [-1.23, 6.83, 30.09], [5.72, 5.47, 30.1], [-1.26, 4.14, 28.34], [-2.82, 6.83, 27.96], [0.29, 6.83, 27.34], [-2.03, 5.49, 25.7], [0.29, 4.14, 25.69], [2.62, 0.11, 25.7], [0.34, 6.84, 24.13], [-1.34, 4.09, 23.52], [-2.83, 6.88, 23.08], [-0.39, 2.77, 21.38], [6.66, 4.15, 21.06], [-0.37, 5.6, 21.63], [-2.32, 6.75, 19.96], [0.84, 1.02, 18.63]], "largest_force_eV_per_A": 0.061}, "notes_on_the_results": {"warnings": ["The joined cell has rearranged, moving an atom of Nb in Nb by 2.5 Å and an atom of Rh in LaRh₂ by 1.9 Å, and another search could end elsewhere.", "The crystals have begun to react or mix, and the values include that. These atoms have lost at least half of their shortest bonds to their own crystal, and are bonded to the other: 1 Rh of LaRh₂ (from Rh to Nb)."]}, "run_times": ["structure search with the learned potential PET-MAD and D3 (106 atoms): 299 s on 16 vCPUs (AMD EPYC).", "r²SCAN+rVV10 relaxation of a slab in our DFT code, 3 runs (54 to 106 atoms): 317 to 1,429 s each on 16 vCPUs (Intel Xeon).", "r²SCAN+rVV10 single point of a slab in our DFT code, 3 runs (54 to 106 atoms): 290 to 1,275 s each on 16 vCPUs (Intel Xeon).", "r²SCAN+rVV10 relaxation of a slab in our DFT code, 2 runs (52 to 106 atoms): 52 to 523 s each on 16 vCPUs (Intel Xeon).", "r²SCAN+rVV10 single point of a slab in our DFT code, 2 runs (52 to 106 atoms): 44 to 291 s each on 16 vCPUs (AMD EPYC, Intel Xeon)."]}